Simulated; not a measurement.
{"formula": "Ca2MgWO6", "space_group": "P2_1/c", "property": "point defect", "of": {"defect": "O vacancy", "site": ["O", "4e", 0.2589, 0.7162, 0.4509]}, "method": {"name": "HSE06 supercell at one k-point, with the atoms held where r²SCAN left them after a search in PBEsol, and corrected for its size, with a higher spin's energy counted from its closed shell's by a second code", "program": "VASP 6.6.1, with our DFT code for the band gap and the permittivities, our DFT code for the energy of a higher spin against its closed shell, and pydefect 0.10.1 for the correction", "known_error": "Seven anion vacancies' levels were 0.5 eV from measured ones on average. None of those checks against measurement had a state whose energy was counted from its closed shell's by a second code, as one is here."}, "notes": ["In such a compound of W, HSE06's gap may be too wide as well as too narrow, and the levels' depths err with it.", "The remaining notes are on the crystal's structure and ground state.", "In a wide-gap oxide of Ti, V, Nb, Ta, Mo or W, the gap in r²SCAN is typically 0 to 15% below the measured edge of absorption, by our tests."], "caution": "Some of these results are doubtful; see the notes after them.", "values": {"host_band_gap_eV": 4.85, "stable_charges": [2, 1, 0], "further_charges_may_be_stable": true, "transition_levels": [{"charges": "+2/+1", "above_valence_band_eV": 3.76, "below_conduction_band_eV": 1.09}, {"charges": "+1/0", "above_valence_band_eV": 4.17, "below_conduction_band_eV": 0.68}]}, "structure": {"cell": {"a": 5.402, "b": 5.556, "c": 9.396, "beta": 124.95}, "sites": [["Ca", "4e", 0.2362, 0.0509, 0.7478], ["Mg", "2a", 0, 0, 0], ["W", "2d", 0.5, 0, 0.5], ["O", "4e", 0.17, 0.1953, 0.4563], ["O", "4e", 0.2589, 0.7162, 0.4509], ["O", "4e", 0.3483, 0.0276, 0.2595]], "relaxed_in": "r²SCAN", "starting_structure": "a measured one from the Crystallography Open Database"}, "ground_state": {"method": "r²SCAN", "program": "our DFT code", "energy_above_hull_meV_per_atom": 0, "magnetic_order": "none"}, "notes_on_the_results": {"notes": ["Charges from +2 to 0 were calculated, in a supercell of 80 atoms whose images lie 10.8 Å apart. There, at one mean-value k-point, away from Γ, VASP relaxed eight defect structures with PBEsol, and then, with r²SCAN, the best at each charge that the defect held. A relaxation stops, often at its first step in the second functional, once it is predicted to gain under 4 meV more in the first or 8 meV in the second, and that gain is counted. One that runs out of steps may have up to 50 meV left. The size correction (after Kumagai and Oba) uses a static permittivity of 18 to 21 by axis. Of three sites it is on the one that is lowest at a charge of +2, by 0.05 and 0.12 eV in PBEsol. Its other charges were started only there, and on another site its levels may differ.", "VASP then ran HSE06 on three of the defect's structures and on the perfect cell, with the atoms held. Those are the states that were stable in r²SCAN or might become so, and the hybrid hasn't tested any other charge. The valence-band top is the perfect cell's highest level, moved by r²SCAN's step from its k-point to the true top, and the gap of 4.8 eV is HSE06's by our DFT code. These values leave out spin–orbit coupling, which narrows the ground state's gap by 0.08 eV.", "As the Fermi level rises through the gap, the defect's charge goes from +2 to +1, then 0. (+2/+1) lies 3.76 eV above the valence-band top and 1.09 eV below the conduction-band bottom. (+1/0) lies 4.17 eV above the valence-band top and 0.68 eV below the conduction-band bottom. No negative state was found to be stable in the gap.", "Counting from the valence-band top, the study from r²SCAN's energies, in the same gap, has (+2/+1) at 3.65 eV; (+1/0) at 4.24 eV.", "At a charge of +2, its nearest W (at first 1.93 Å away) moves about 0.3 Å outwards, and its nearest Mg (at first 2.09 Å away) moves about 0.2 Å outwards. At a charge of +1, with one unpaired electron and 48% of the atoms' spin on one W, its nearest W (at first 1.93 Å away) moves about 0.15 Å outwards, and its nearest Mg (at first 2.09 Å away) moves about 0.1 Å outwards. At a charge of 0, with two unpaired electrons and 52% of the atoms' spin on one W, its nearest W (at first 1.93 Å away) moves about 0.05 Å outwards, and its nearest Mg (at first 2.09 Å away) moves about 0.1 Å outwards.", "Where a closed shell's last filled and first empty orbitals lay close in energy and were at least partly localised, our DFT code relaxed it in r²SCAN both without spin and as a triplet. For the charge of 0, where they lay 0.68 eV apart, the triplet was then relaxed in VASP too, and there it lies 0.01 eV higher than the closed shell. So the spin at 0 is unsure in r²SCAN. Our DFT code then ran HSE06 on both spins, each held at its own structure in r²SCAN. The higher spin's energy is VASP's for the closed shell plus our DFT code's difference, and its atoms' spins are our DFT code's, by Hirshfeld's partition. In HSE06 the triplet at 0 is 0.10 eV lower than the closed shell, and takes its place. That is too near for HSE06 to settle the spin. No state with opposed spins and no net moment was sought.", "At a charge of +1, HSE06 leaves a force of 0.8 eV/Å, net of any in the perfect cell, on an atom, so that state might gain up to some tenths of an eV by relaxing.", "No run was made at a negative charge, since the search stops where PBEsol shows no level of the defect's own for more electrons, so such a state isn't ruled out.", "Each charge's spin was chosen at a k-point that splits degenerate levels, and in PBEsol unless another came close there or a triplet was run as above, so a higher one may be the true one."]}, "run_times": {"this_property": ["Our DFT code, r²SCAN single point (20 atoms, 36 k-points): 10 s on 4 vCPUs (AMD EPYC).", "Our DFT code, HSE06 single point with band energies (20 atoms, 24 k-points, bands at 4 k-points): 66 s on 16 vCPUs (AMD EPYC).", "Our DFT code, r²SCAN single point with band energies (20 atoms, 90 k-points, bands at 4 k-points): 12 s on 4 vCPUs (AMD EPYC).", "Our DFT code, r²SCAN DFPT Γ-point phonons, permittivity and Born charges with their ground state (20 atoms, 36 k-points, further k-points of its own for the field's response): 56 s on 16 vCPUs (AMD EPYC).", "pydefect, finite-size charge corrections, 10 runs: 2 to 3 s each on 4 vCPUs, summing to 22 s.", "Our DFT code, r²SCAN relaxation of a supercell's atoms, to compare its spins, 2 runs (79 atoms, 1 k-point): 2.0 min (3 steps) and 11 min (spin-polarised, 7 steps) on 4 vCPUs (Intel Xeon).", "Our DFT code, HSE06 single point of a supercell, to compare its spins, 2 runs (79 atoms, 1 k-point): 2.6 min and 6.1 min (spin-polarised) on 4 vCPUs (Intel Xeon).", "Its runs, timed or not, include those on the perfect crystal, and the semilocal search for the defect's structures."]}}